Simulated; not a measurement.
{"formula": "Ca2Sc3Sn4", "space_group": "P2_1/c", "property": "electric field gradients and quadrupole couplings", "method": {"name": "r²SCAN", "program": "dft", "known_error": "In our tests on 74 crystals, none a known magnet or with a U, 83 quadrupole couplings lay typically 10% from the measured ones, but small ones can be far off, and in four salts with nearly degenerate d orbitals Fe's Mössbauer splittings were mostly 1.6 to 3 times too large."}, "notes": ["The gradients are for atoms at rest. Vzz is the tensor's principal value of largest size. A coupling is the size of eQVzz/h, for the isotope's tabulated quadrupole moment Q (Stone, IAEA, INDC(NDS)-0833, 2021). A site's number counts its element's sites in the structure's order.", "Spin–orbit coupling is left out, which can move the gradients at and beside Sn. In our tests it moved some heavy elements' by next to nothing, and Bi's in Bi₂Se₃ by over half.", "The gradients are those of the magnetic state, whose order, uneven filling of the orbitals or slight distortion can give a site a gradient or an asymmetry that the structure's symmetry forbids. Where it makes a site's atoms differ, the largest is given. An NQR line leaves out the hyperfine field of that order, which would split it."], "caution": "Some of these results are doubtful; see the notes after them.", "values": {"sites": {"Ca": {"Vzz_1e21_V_per_m2": 0.9, "asymmetry": 0.98, "isotope": "43Ca", "quadrupole_coupling_size_MHz": 0.886, "highest_NQR_line_MHz": 0.17}, "Sc1": {"Vzz_1e21_V_per_m2": 2.06, "asymmetry": 0.93, "Vzz_axis": "at 89° to its shortest bond (to Sn)", "isotope": "45Sc", "quadrupole_coupling_size_MHz": 10.9, "highest_NQR_line_MHz": 2.13}, "Sc2": {"Vzz_1e21_V_per_m2": 1.6, "asymmetry": 0.57, "Vzz_axis": "at 41° to its shortest bond (to Sn)", "isotope": "45Sc", "quadrupole_coupling_size_MHz": 8.49, "highest_NQR_line_MHz": 1.76}, "Sn1": {"Vzz_1e21_V_per_m2": 16.2, "asymmetry": 0.49}, "Sn2": {"Vzz_1e21_V_per_m2": 19.4, "asymmetry": 0.29}}}, "structure": {"cell": {"a": 7.96, "b": 8.088, "c": 7.656, "beta": 107.77}, "sites": [["Ca", "4e", 0.3119, 0.1786, 0.44], ["Sc", "2a", 0, 0, 0], ["Sc", "4e", 0.2515, 0.6658, 0.2488], ["Sn", "4e", 0.0017, 0.1312, 0.6364], ["Sn", "4e", 0.4124, 0.5393, 0.64]], "relaxed_in": "r²SCAN", "starting_structure": "a calculated one from the Alexandria database"}, "ground_state": {"method": "r²SCAN", "program": "dft", "energy_above_hull_meV_per_atom": 0, "magnetic_order": "ferromagnetic", "kind_of_order_is_decided_in_this_method": false}, "notes_on_the_results": {"notes": ["At Ca, Sn1 and Sn2, a coarser mesh of k-points may change the gradient by up to a quarter, or by 0.04 × 10²¹ V/m² where it is small.", "Where the asymmetry is near 1, Vzz's sign and axis say little.", "The remaining notes are on the crystal's structure and ground state.", "The magnetic order is undecided, since the lowest states are too close to rank with confidence. DFT often gives a metal weak moments that the real one lacks, so this one's may not be real."]}, "run_times": {"this_property": ["r²SCAN single point with electric field gradients, 2 runs (18 atoms, spin-polarised): 1.8 min (192 k-points) and 3.2 min (392 k-points) on 16 vCPUs."]}}